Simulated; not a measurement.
{"formula": "SrAg2SeS", "space_group": "I4cm", "property": "band gap under pressure", "method": {"name": "r²SCAN+rVV10, from cells of slightly less and more volume with the shape and atoms relaxed, at 0 K", "program": "dft", "known_error": "In our tests of r²SCAN on nine mostly stiff crystals without moments, the gap's dE/d ln V was on average 1.0 eV from the measured one and its dE/dP 7 meV per GPa, though a soft crystal's error per GPa can be many times that."}, "notes": ["The remaining notes are on the crystal's structure and ground state.", "r²SCAN+rVV10 puts Cu's and Ag's filled d levels too high, so such a compound's gap is typically 0.6 to 1.1 eV too narrow, and can close."], "caution": "Some of these results are doubtful; see the notes after them.", "structure": {"cell": {"a": 6.038, "c": 13.814}, "sites": [["Ag", "8c", 0.1653, 0.6653, 0], ["Sr", "4a", 0, 0, 0.189], ["Se", "4a", 0, 0, 0.4047], ["S", "4b", 0.5, 0, 0.1577]], "relaxed_in": "r²SCAN+rVV10", "starting_structure": "a calculated one from the Alexandria database"}, "values": {"gap_slope_with_pressure_meV_per_GPa": 27.6, "gap_slope_with_log_volume_eV": -1.33, "least_direct_gap_slope_with_log_volume_eV": -1.65, "hydrostatic_bulk_modulus_GPa": 48.1}, "ground_state": {"method": "r²SCAN+rVV10", "program": "dft", "energy_above_hull_meV_per_atom": 126, "band_gap_eV": 1.24, "magnetic_order": "none"}, "notes_on_the_results": {"notes": ["With 2% less and more volume (steps of 0.02 in ln V), and the shape and atoms relaxed, the pressure changes by +1.01 and −0.92 GPa, which is a bulk modulus of 48.1 GPa. Each 1% of volume changes a by 0.32% and c by 0.36%.", "The r²SCAN+rVV10 gap changes by +27 meV when squeezed and by −27 meV when stretched, so dE/d ln V is −1.33 eV and dE/dP is 27.6 meV per GPa.", "The least direct gap changes by +33 meV when squeezed and by −33 meV when stretched, so its dE/d ln V is −1.65 eV and its dE/dP is 34.4 meV per GPa.", "Its elastic constants didn't settle whether the structure is mechanically stable, and these results are for it with its symmetry kept."]}, "run_times": {"this_property": ["r²SCAN+rVV10 relaxation in a fixed cell, 7 runs (10 atoms, 147 k-points): from 5 s (1 step) to 21 s (4 steps) on 16 vCPUs, summing to 83 s.", "r²SCAN+rVV10 single point with band energies, 3 runs (10 atoms, bands at 32 k-points): from 31 s (32 k-points) to 47 s (36 k-points) on 4 vCPUs (Intel Xeon), summing to 1.9 min.", "Together these used 30 vCPU-minutes."]}}